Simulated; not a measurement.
{"formula": "C15H16O2S", "space_group": "P-1", "property": "Bader charges", "method": {"name": "r²SCAN+rVV10, with Bader's analysis of the density", "program": "our DFT code", "known_error": "In our tests on over 100 crystals, our DFT code's and VASP's mean charges of an element differed by 0.01 e in the median, and by about 0.3 e at most, in perchlorates, where our DFT code's match a calculation with all the electrons."}, "notes": ["Sites are numbered by element in the order of the structure's list, and are given only where an element's atoms differ by 0.05 e or more.", "A Bader charge is not an oxidation state: in a salt it's usually smaller, and in an alloy it also counts how the atoms share the space.", "Our own script averages the atoms' charges, and gives any maximum of the density on a bond between two like atoms of a non-metal or metalloid to those atoms.", "The remaining notes are on the crystal's structure and ground state.", "In a crystal of molecules, the gap in r²SCAN+rVV10 was typically 35 to 45% narrower than by G₀W₀ in our tests."], "values": {"mean_charges_e": {"C": 0.07, "H": 0.07, "O": -1.2, "S": 0.29}, "charges_of_unlike_sites_e": {"C1": -0.02, "C2": -0.03, "C3": 0.11, "C4": -0.03, "C5": 0.02, "C6": 0.93, "C7": 0.0, "C8": -0.04, "C9": 0.61, "C10": -0.03, "C11": 0.04, "C12": -0.22, "C13": -0.02, "C14": -0.01, "C15": -0.31, "H1": -0.01, "H2": 0.02, "H3": 0.0, "H4": 0.06, "H5": -0.01, "H6": 0.05, "H7": 0.0, "H8": 0.01, "H9": 0.07, "H10": -0.01, "H11": 0.64, "H12": 0.02, "H13": 0.08, "H14": 0.01, "H15": 0.07, "H16": 0.08}, "mean_basin_volumes_Å3": {"C": 9.6, "H": 6.3, "O": 17.0, "S": 23.1}}, "structure": {"cell": {"a": 6.917, "b": 8.642, "c": 10.465, "alpha": 91.65, "beta": 99.81, "gamma": 95.59}, "sites": [["C", "2i", 0.0263, 0.2976, 0.0504], ["C", "2i", 0.0953, 0.885, 0.7946], ["C", "2i", 0.0804, 0.2265, 0.182], ["C", "2i", 0.1175, 0.5074, 0.2747], ["C", "2i", 0.1338, 0.3509, 0.2921], ["C", "2i", 0.1523, 0.7787, 0.3591], ["C", "2i", 0.1743, 0.6171, 0.379], ["C", "2i", 0.2046, 0.3064, 0.4176], ["C", "2i", 0.2521, 0.5698, 0.5036], ["C", "2i", 0.2574, 0.1331, 0.1775], ["C", "2i", 0.2665, 0.4109, 0.5246], ["C", "2i", 0.3425, 0.3537, 0.651], ["C", "2i", 0.3765, 0.2021, 0.6788], ["C", "2i", 0.4525, 0.183, 0.8106], ["C", "2i", 0.4761, 0.3195, 0.8839], ["H", "2i", 0.0088, 0.7951, 0.0257], ["H", "2i", 0.0652, 0.9373, 0.7004], ["H", "2i", 0.103, 0.6383, 0.9535], ["H", "2i", 0.0616, 0.5499, 0.1806], ["H", "2i", 0.1273, 0.9793, 0.8695], ["H", "2i", 0.0883, 0.808, 0.2599], ["H", "2i", 0.1484, 0.3761, 0.0278], ["H", "2i", 0.227, 0.8238, 0.7977], ["H", "2i", 0.2124, 0.1835, 0.433], ["H", "2i", 0.2215, 0.0465, 0.0964], ["H", "2i", 0.2821, 0.7779, 0.5659], ["H", "2i", 0.2953, 0.0717, 0.2666], ["H", "2i", 0.349, 0.1075, 0.6059], ["H", "2i", 0.3873, 0.2093, 0.1643], ["H", "2i", 0.4874, 0.0728, 0.8499], ["H", "2i", 0.4693, 0.662, 0.0133], ["O", "2i", 0.1985, 0.8836, 0.4454], ["O", "2i", 0.3116, 0.6752, 0.6016], ["S", "2i", 0.4063, 0.4712, 0.7921]], "relaxed_in": "r²SCAN+rVV10", "starting_structure": "a measured one from the Crystallography Open Database"}, "ground_state": {"method": "r²SCAN+rVV10", "program": "our DFT code", "energy_above_hull_meV_per_atom": 150, "magnetic_order": "none"}, "notes_on_the_results": {"notes": ["The remaining notes are on the crystal's structure and ground state.", "Its volume ends 8% smaller than in the measured structure from which it began. The calculation leaves out thermal and zero-point expansion."]}, "run_times": {"this_property": ["Our DFT code, r²SCAN+rVV10 single point with Bader charges (68 atoms, 72 k-points): 34 s on 16 vCPUs (AMD EPYC)."]}}